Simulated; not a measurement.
{"formula": "Zr4InC2P", "space_group": "P-6m2", "property": "optical response and colour of a metal", "method": {"name": "r²SCAN", "program": "dft", "known_error": "In our tests on 21 metals, its reflectance near 633 nm missed the measured one by 4 percentage points in the median, but by 19 to 28 in copper, TiN and AuAl₂, and in an earlier test by 38 in VN."}, "notes": ["The spectrum is that of independent particles, without local fields or spin–orbit coupling. The free electrons' damping isn't calculated, but taken as 0.1 eV. The transitions between bands are smeared by 0.1 eV, and their lifetimes, which would smooth peaks and dips, are left out.", "A reflectance is a flat surface's at normal incidence, and the colour is that of its mirror reflection in daylight. They and ε are means over polarisations. The film is free-standing and has that mean ε, and the sunlight is AM1.5G. The sphere is far smaller than the wavelength, and a value for a range is a mean over photon energy.", "The lowest plasmon is taken as the first energy at which ε₁ rises through zero with an ε₂ under 2, or under 5 if that zero is sharp. The strongest peak of energy loss can lie far higher. Over 8 eV ε₁ often grazes zero, so the plasmon can be many eV wide, and another zero could have counted. Its energy hasn't been tested against measurement."], "structure": {"cell": {"a": 3.417, "c": 13.573}, "sites": [["Zr", "2g", 0, 0, 0.3684], ["Zr", "2h", "1/3", "2/3", 0.1828], ["In", "1a", 0, 0, 0], ["C", "2i", "2/3", "1/3", 0.2719], ["P", "1d", "1/3", "2/3", 0.5]], "relaxed_in": "r²SCAN", "starting_structure": "a calculated one from the Open Quantum Materials Database"}, "values": {"unscreened_plasma_energy_of_free_electrons_eV": 3.76, "least_unscreened_plasma_energy_over_polarisations_eV": 1.45, "polarisation_of_plasmon_and_onset": "across c", "lowest_plasmon_eV": 16.53, "interband_onset_eV": null, "reflectance_percent": {"450 nm": 43, "550 nm": 45, "633 nm": 46, "650 nm": 46}, "permittivity_at_633_nm": {"ε1": 6.6, "ε2": 17}, "interband_ε2": {"0.5 eV": 14, "0.75 eV": 25, "1 eV": 13, "1.25 eV": 17, "1.5 eV": 21, "2 eV": 17, "3 eV": 12, "5 eV": 10}, "colour_CIELAB": {"L*": 73, "a*": 1, "b*": 3, "C*": 3}, "sunlight_absorbed_by_an_opaque_piece_percent": 50, "daylight_through_a_10_nm_film_percent": 29, "width_of_hyperbolic_range_eV": 0.0, "absorption_of_a_small_sphere_in_water_um2_per_um3": {"400 to 700 nm": 15, "700 to 1350 nm": 5.6}, "mean_interband_ε2_from_800_to_2500_nm": 18}, "ground_state": {"method": "r²SCAN", "program": "dft", "energy_above_hull_meV_per_atom": 51, "magnetic_order": "none"}, "notes_on_the_results": {"notes": ["The free electrons' plasma energy is 3.76 eV (4.5 across c and 1.4 along c). The plasmon is given for light polarised across c, where the crystal conducts best. That polarisation's ε₁ first rises through zero at 1.09 eV, but with an ε₂ of 17 that is too damped to count as a plasmon. The lowest zero that is sharp, or has little loss, is the plasmon at 16.53 eV.", "Up to 8 eV, the mean ε₂ of the transitions between bands has local peaks of 25 at 0.7 eV and 21 at 1.6 eV. For light polarised across c, the ε₂ of the transitions between bands is already over 1 at 0.3 eV, the lowest energy that is looked at, so no onset is given. A clear window, in which it stays under 1 just above the plasmon, is looked for only where the plasmon lies under 5 eV.", "At 633 nm, depending on the polarisation, it reflects 45% across c and 49% along c, a contrast of 4 points.", "The absorption of a small sphere of it in water has no strong, clear peak between 0.5 and 5 eV, but rises to 49 μm² per μm³ by 5 eV. The sphere's plasmon needs ε₁ near −3.5 and a small ε₂.", "From 0.3 eV, the lowest energy that is looked at, to 1.09 eV, ε₁ is negative for one polarisation and positive for another, and that is the widest of several such stretches. But to count as hyperbolic it has to be larger in size than ε₂ in both, and no such range is 0.05 eV wide. Within that stretch it comes nearest at 0.48 eV, where ε is −49 + 26i across c and 16 + 24i along c."]}, "run_times": {"this_property": ["r²SCAN single point with independent-particle optics (8 atoms, 676 k-points, 100 bands, k·p interpolation between the k-points): 71 s on 4 vCPUs (AMD EPYC)."]}}